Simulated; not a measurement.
{"material": "VZn₃ on AlGaN₂(000-1)", "family": "contacts to nitride semiconductors", "design": {"semiconductor": "AlGaN2", "face": "(000-1)", "contact": "VZn3"}, "name": "VZn₃ on AlGaN₂(000-1)", "semiconductor": "AlGaN2", "semiconductor_face": "(000-1)", "contact": "VZn3", "contact_structure": "relaxed from COD 1527225", "contact_space_group": "Pm-3m", "spin": "none, so any magnetic order is left out", "terminating_element": null, "segregated_element": null, "method": "Periodic cells of alternating semiconductor and contact, each with two interfaces and its own orientation of the contact, which takes the strain. The learned potential PET-MAD chose each cell's endings and arrangement. Our DFT code then relaxed all but the semiconductor's middle in r²SCAN (with that build's own PAW datasets, at 510 eV). That build's own runs of the bulk crystals set its energies and levels against tables of the crystals' lattices, energies of formation and HSE06 band edges. Those tables and the comparison with measurements were made beforehand, with older builds of our DFT code. A barrier joins r²SCAN's Fermi level to the bulk's HSE06 band edges through the electrostatic potential in that middle, with spin–orbit coupling in the valence edge. It is the named face's, and the interface energy is the mean of that face's and the opposite one's. The interface energy is against the bulk semiconductor and the strained contact, whose strain energy is the learned potential's, at the chemical potentials given, which are in the middle of any range that is left free, and against the pure element for any added atoms. That with no reservoir has each cell at the potentials that favour it least, of those that the two crystals allow with the difference between the two mixed elements held as given. A relaxation has settled once its forces are under 0.12 eV/Å and the next step promises under 0.03 eV, or once they are under 0.35 eV/Å and two steps have gained under 0.03 eV.", "check_against_measurements": {"summary": "This method failed its comparison with measurements on such contacts. Against published electron barriers of 13 contacts on GaN and AlN, it was 1.16 eV off (root mean square), though studies of n-type and p-type layers differ by more than that among themselves. Within one study, the difference between two contacts was 1.00 eV off, which is worse than the 0.42 eV of predicting none. AlGaN₂, BN, most compounds and interface energies are unchecked. That comparison came before the search was made to favour stoichiometric faces, and a rerun of most of its cases was still worse than predicting none. The calculated gaps of GaN and AlN are 3.15 and 5.61 eV, against a measured 3.43 (Liu et al., MRS Proceedings) and 6.02 (Physical Review B 82, 075208, 2010). So these values are this method's, and aren't known to be a real contact's.", "properties": {}}, "notes": ["across this face the ordered alloy is a stack of pure planes, and each face is tried with only three of its four endings, so which parent compound's layer the contact meets, and a surplus of up to a plane, needn't be a preference", "on this polar face the barrier is rough, as the potential's slope in the semiconductor's middle is followed in a straight line to the face", "every interface is clean and at 0 K; the search lets the outer 3 to 4 Å of each crystal mix, which for a reactive metal can take up most or all of the contact, as that may be only 11 Å thick", "the search is short and can miss the lowest arrangement, and the barriers have no image lowering or band bending", "the k-mesh is shifted to leave out the zone's centre, so states at a band's very edge aren't sampled; a negative barrier means that the Fermi level lies in the band, and its size is rough", "VASP supplied the band edges' small steps from the k-mesh to the true extrema, and the spin–orbit shift", "the two mixed elements' chemical potentials differ as the energies of formation of AlN and GaN do, or as nearly as the contact allows", "in choosing the cells, any more or less N than a stoichiometric face has was priced at whichever end of the semiconductor's range of chemical potentials favours it least", "AlGaN₂ is an ordered crystal, which stands for the alloy with equal parts", "the search could add or remove outer atoms, so the element that meets the contact needn't be the one that usually ends this face"], "caution": "Some of these results are doubtful; see the notes after them.", "electron_barrier_eV": 2.77, "hole_barrier_eV": 1.42, "hse06_band_gap_eV": 4.18, "interface_energy_J_per_m2": 0.79, "interface_energy_with_no_reservoir_J_per_m2": 1.24, "values_are": "means over the cells", "cells_without_a_result": 0, "barrier_standard_error_eV": 0.31, "barrier_standard_error_is": "from these cells' scatter", "chemical_potentials_against_the_elements_eV": {"Al": -2.6, "Ga": -0.65, "N": -0.65, "V": -0.17, "Zn": -0.06}, "cells": [{"contact_face": "(100)", "contact_strains_percent": [1.9, -1.9], "area_angstrom2": 42.8, "formula": "Al20Ga20N45V13Zn33", "electron_barrier_eV": 3.08, "hole_barrier_eV": 1.1, "interface_energy_J_per_m2": 0.69, "rough_electron_barrier_at_the_opposite_face_eV": 1.09, "k_mesh": [6, 4, 1], "largest_force_eV_per_angstrom": 0.115, "relaxation_settled": true, "thickest_mixed_layer_angstrom": 0.0, "contact_atoms": 46, "contact_atoms_over_3.6_angstrom_from_the_semiconductors": 30, "structure_from_the_learned_potential": {"lattice_angstrom": [[4.718, 2.724, 0.0], [-6.291, 5.448, 0.0], [1.6, -1.637, 36.732]], "species": ["Zn", "Zn", "Zn", "Zn", "Zn", "Zn", "V", "V", "Zn", "V", "N", "N", "N", "N", "V", "N", "Ga", "Ga", "N", "Ga", "N", "N", "N", "N", "Ga", "Ga", "Al", "Al", "Al", "Al", "Al", "N", "N", "N", "N", "N", "Ga", "Ga", "Ga", "Ga", "Ga", "N", "N", "N", "N", "N", "Al", "Al", "Al", "Al", "Al", "N", "N", "N", "N", "N", "Ga", "Ga", "Ga", "Ga", "Ga", "N", "N", "N", "N", "N", "Al", "Al", "Al", "Al", "Al", "N", "N", "N", "N", "N", "Ga", "Ga", "Ga", "Ga", "Ga", "N", "N", "N", "N", "N", "Al", "Al", "Al", "Al", "Al", "N", "N", "N", "N", "N", "Zn", "Zn", "Zn", "Zn", "Zn", "Zn", "Zn", "Zn", "V", "V", "V", "Zn", "Zn", "Zn", "Zn", "Zn", "Zn", "V", "V", "V", "Zn", "Zn", "Zn", "Zn", "Zn", "Zn", "Zn", "Zn", "Zn", "V", "V", "V", "Zn", "Zn", "Zn"], "cartesian_positions_angstrom": [[-4.815, 5.338, -12.871], [-2.476, 6.798, -12.875], [0.102, 2.175, -12.786], [2.522, 3.601, -12.867], [-1.206, 4.501, -12.748], [-3.513, 3.122, -12.802], [0.006, 0.043, -10.667], [-3.178, 5.345, -10.756], [1.567, 2.667, -10.669], [-1.527, 2.782, -10.568], [-1.638, 6.396, -9.933], [-0.077, 3.711, -9.842], [3.249, 3.715, -9.921], [-3.157, 3.58, -9.906], [-0.103, 5.463, -10.529], [-4.685, 6.179, -9.905], [3.156, 3.636, -7.933], [-4.71, 6.333, -7.938], [-0.004, 5.464, -7.279], [-3.144, 3.634, -7.914], [1.583, 2.713, -7.315], [-1.578, 2.721, -7.274], [-3.137, 5.444, -7.281], [-0.0, -0.001, -7.285], [-0.0, 3.637, -7.88], [-1.584, 6.362, -7.931], [-3.142, 5.447, -5.369], [-1.574, 2.721, -5.364], [-0.001, 5.453, -5.364], [0.002, -0.0, -5.372], [1.578, 2.719, -5.382], [-4.717, 6.355, -4.829], [-3.145, 3.632, -4.821], [-1.574, 6.357, -4.821], [3.144, 3.628, -4.826], [0.004, 3.63, -4.833], [-4.718, 6.356, -2.846], [-3.145, 3.632, -2.846], [-1.573, 6.356, -2.846], [3.145, 3.632, -2.846], [0.0, 3.632, -2.846], [-3.145, 5.448, -2.178], [-1.573, 2.724, -2.178], [0.0, 5.448, -2.178], [0.0, 0.0, -2.178], [1.573, 2.724, -2.178], [-3.145, 5.448, -0.286], [-1.573, 2.724, -0.286], [0.0, 5.448, -0.286], [0.0, 0.0, -0.286], [1.573, 2.724, -0.286], [-4.718, 6.356, 0.286], [-3.145, 3.632, 0.286], [-1.573, 6.356, 0.286], [3.145, 3.632, 0.286], [0.0, 3.632, 0.286], [-4.718, 6.356, 2.252], [-3.145, 3.632, 2.252], [-1.573, 6.356, 2.252], [3.145, 3.632, 2.252], [0.0, 3.632, 2.252], [-3.145, 5.448, 2.919], [-1.573, 2.724, 2.919], [0.0, 5.448, 2.919], [0.0, 0.0, 2.919], [1.573, 2.724, 2.919], [-3.143, 5.449, 4.814], [-1.571, 2.724, 4.813], [0.001, 5.448, 4.814], [0.001, -0.0, 4.814], [1.574, 2.724, 4.812], [-4.718, 6.355, 5.387], [-3.146, 3.632, 5.385], [-1.572, 6.356, 5.391], [3.146, 3.632, 5.386], [0.002, 3.631, 5.387], [-3.146, 3.633, 7.346], [3.145, 3.633, 7.348], [1.573, 0.908, 7.349], [0.004, 3.63, 7.351], [-1.571, 6.358, 7.357], [-1.574, 2.726, 8.008], [-3.147, 5.447, 8.014], [-0.002, 0.006, 8.018], [0.003, 5.445, 8.015], [1.577, 2.72, 8.018], [-1.577, 2.731, 9.897], [-3.145, 5.445, 9.904], [-0.005, 0.017, 9.911], [0.009, 5.44, 9.908], [1.584, 2.714, 9.911], [-1.576, 6.358, 10.442], [0.012, 3.619, 10.462], [-3.147, 3.635, 10.477], [3.14, 3.65, 10.482], [-4.713, 6.346, 10.488], [-1.318, 6.542, 12.332], [-0.098, 3.347, 12.382], [2.904, 3.785, 12.43], [-4.592, 6.261, 12.458], [-3.151, 3.696, 12.459], [-2.609, 5.617, 14.33], [0.889, 4.643, 14.352], [-0.108, 0.998, 14.369], [-1.482, 3.215, 14.479], [-0.212, 7.021, 14.48], [2.218, 2.382, 14.49], [2.763, 4.177, 16.329], [-4.515, 6.048, 16.341], [-0.865, 5.122, 16.276], [-2.159, 7.393, 16.288], [-3.215, 3.761, 16.344], [0.396, 2.834, 16.311], [2.272, 2.391, 18.208], [-0.346, 6.934, 18.203], [-1.396, 3.296, 18.206], [-0.091, 1.026, 18.206], [-2.693, 5.579, 18.202], [0.954, 4.657, 18.204], [2.799, 4.203, 20.098], [-4.541, 6.027, 20.087], [-0.871, 5.116, 20.082], [-2.184, 7.391, 20.098], [-3.224, 3.754, 20.077], [0.436, 2.842, 20.093], [2.263, 2.387, 21.966], [-0.327, 6.918, 21.928], [-1.398, 3.312, 21.949], [-0.081, 1.042, 22.04], [-2.724, 5.577, 22.014], [0.966, 4.639, 22.009]]}, "structure_relaxed_in_r2scan": {"lattice_angstrom": [[4.718, 2.724, 0.0], [-6.291, 5.448, 0.0], [1.576, -1.628, 36.739]], "species": ["Zn", "Zn", "Zn", "Zn", "Zn", "Zn", "V", "V", "Zn", "V", "N", "N", "N", "N", "V", "N", "Ga", "Ga", "N", "Ga", "N", "N", "N", "N", "Ga", "Ga", "Al", "Al", "Al", "Al", "Al", "N", "N", "N", "N", "N", "Ga", "Ga", "Ga", "Ga", "Ga", "N", "N", "N", "N", "N", "Al", "Al", "Al", "Al", "Al", "N", "N", "N", "N", "N", "Ga", "Ga", "Ga", "Ga", "Ga", "N", "N", "N", "N", "N", "Al", "Al", "Al", "Al", "Al", "N", "N", "N", "N", "N", "Ga", "Ga", "Ga", "Ga", "Ga", "N", "N", "N", "N", "N", "Al", "Al", "Al", "Al", "Al", "N", "N", "N", "N", "N", "Zn", "Zn", "Zn", "Zn", "Zn", "Zn", "Zn", "Zn", "V", "V", "V", "Zn", "Zn", "Zn", "Zn", "Zn", "Zn", "V", "V", "V", "Zn", "Zn", "Zn", "Zn", "Zn", "Zn", "Zn", "Zn", "Zn", "V", "V", "V", "Zn", "Zn", "Zn"], "cartesian_positions_angstrom": [[-4.8, 5.324, -12.897], [-2.451, 6.774, -12.895], [0.13, 2.158, -12.792], [2.545, 3.583, -12.879], [-1.18, 4.498, -12.769], [-3.464, 3.142, -12.8], [0.01, 0.09, -10.735], [-3.188, 5.33, -10.813], [1.594, 2.631, -10.72], [-1.528, 2.792, -10.565], [-1.643, 6.397, -9.93], [-0.092, 3.734, -9.853], [3.254, 3.748, -9.901], [-3.167, 3.577, -9.897], [-0.13, 5.505, -10.551], [-4.688, 6.141, -9.894], [3.154, 3.643, -7.944], [-4.716, 6.326, -7.954], [-0.009, 5.462, -7.272], [-3.146, 3.634, -7.922], [1.578, 2.712, -7.316], [-1.58, 2.724, -7.258], [-3.14, 5.446, -7.273], [-0.006, -0.0, -7.275], [-0.008, 3.639, -7.904], [-1.589, 6.366, -7.946], [-3.144, 5.449, -5.376], [-1.576, 2.723, -5.367], [-0.003, 5.453, -5.373], [-0.002, -0.0, -5.378], [1.575, 2.72, -5.394], [-4.72, 6.357, -4.818], [-3.147, 3.634, -4.809], [-1.574, 6.358, -4.809], [3.142, 3.629, -4.814], [0.004, 3.631, -4.82], [-4.718, 6.356, -2.846], [-3.145, 3.632, -2.846], [-1.573, 6.356, -2.846], [3.145, 3.632, -2.846], [0.0, 3.632, -2.846], [-3.145, 5.448, -2.178], [-1.573, 2.724, -2.178], [0.0, 5.448, -2.178], [0.0, 0.0, -2.178], [1.573, 2.724, -2.178], [-3.145, 5.448, -0.286], [-1.573, 2.724, -0.286], [0.0, 5.448, -0.286], [0.0, 0.0, -0.286], [1.573, 2.724, -0.286], [-4.718, 6.356, 0.286], [-3.145, 3.632, 0.286], [-1.573, 6.356, 0.286], [3.145, 3.632, 0.286], [0.0, 3.632, 0.286], [-4.718, 6.356, 2.252], [-3.145, 3.632, 2.252], [-1.573, 6.356, 2.252], [3.145, 3.632, 2.252], [0.0, 3.632, 2.252], [-3.145, 5.448, 2.919], [-1.573, 2.724, 2.919], [0.0, 5.448, 2.919], [0.0, 0.0, 2.919], [1.573, 2.724, 2.919], [-3.145, 5.447, 4.822], [-1.572, 2.722, 4.822], [0.001, 5.447, 4.822], [0.001, -0.002, 4.822], [1.573, 2.723, 4.821], [-4.718, 6.355, 5.38], [-3.144, 3.631, 5.378], [-1.572, 6.355, 5.383], [3.146, 3.63, 5.379], [0.001, 3.63, 5.38], [-3.145, 3.629, 7.351], [3.146, 3.629, 7.353], [1.574, 0.905, 7.354], [0.005, 3.626, 7.355], [-1.57, 6.355, 7.36], [-1.572, 2.722, 7.995], [-3.144, 5.444, 7.997], [-0.0, 0.002, 8.006], [0.004, 5.441, 8.0], [1.578, 2.717, 8.004], [-1.575, 2.726, 9.898], [-3.144, 5.44, 9.901], [-0.004, 0.01, 9.913], [0.01, 5.435, 9.905], [1.584, 2.711, 9.914], [-1.573, 6.352, 10.43], [0.013, 3.616, 10.446], [-3.145, 3.631, 10.456], [3.142, 3.645, 10.468], [-4.711, 6.342, 10.469], [-1.3, 6.522, 12.329], [-0.117, 3.34, 12.377], [2.878, 3.767, 12.421], [-4.592, 6.255, 12.436], [-3.132, 3.692, 12.43], [-2.609, 5.63, 14.332], [0.896, 4.643, 14.35], [-0.114, 1.009, 14.363], [-1.486, 3.236, 14.487], [-0.196, 7.03, 14.476], [2.214, 2.376, 14.499], [2.76, 4.184, 16.349], [-4.514, 6.048, 16.368], [-0.862, 5.131, 16.302], [-2.156, 7.4, 16.309], [-3.217, 3.765, 16.371], [0.396, 2.835, 16.333], [2.277, 2.398, 18.223], [-0.356, 6.935, 18.222], [-1.391, 3.304, 18.219], [-0.09, 1.031, 18.215], [-2.695, 5.582, 18.216], [0.955, 4.66, 18.214], [2.803, 4.207, 20.114], [-4.546, 6.031, 20.107], [-0.871, 5.121, 20.098], [-2.185, 7.393, 20.119], [-3.227, 3.756, 20.088], [0.438, 2.847, 20.109], [2.261, 2.392, 22.007], [-0.331, 6.919, 21.96], [-1.399, 3.322, 21.966], [-0.077, 1.046, 22.052], [-2.725, 5.578, 22.01], [0.971, 4.644, 22.002]]}}, {"contact_face": "(111)", "contact_strains_percent": [1.9, 1.9], "area_angstrom2": 25.7, "formula": "Al12Ga13N26V6Zn20", "electron_barrier_eV": 2.45, "hole_barrier_eV": 1.73, "interface_energy_J_per_m2": 0.89, "rough_electron_barrier_at_the_opposite_face_eV": 1.88, "k_mesh": [6, 6, 1], "largest_force_eV_per_angstrom": 0.065, "relaxation_settled": true, "thickest_mixed_layer_angstrom": 0.0, "contact_atoms": 26, "contact_atoms_over_3.6_angstrom_from_the_semiconductors": 16, "structure_from_the_learned_potential": {"lattice_angstrom": [[4.718, 2.724, 0.0], [-4.718, 2.724, 0.0], [3.021, -0.928, 36.266]], "species": ["V", "Zn", "Zn", "Zn", "Ga", "Zn", "Zn", "V", "N", "N", "Ga", "Ga", "Ga", "N", "N", "N", "Al", "Al", "Al", "N", "N", "N", "Ga", "Ga", "Ga", "N", "N", "N", "Al", "Al", "Al", "N", "N", "N", "Ga", "Ga", "Ga", "N", "N", "N", "Al", "Al", "Al", "N", "N", "N", "Ga", "Ga", "Ga", "N", "N", "N", "Al", "Al", "Al", "N", "N", "N", "Zn", "Zn", "Zn", "V", "Zn", "Zn", "Zn", "V", "Zn", "Zn", "Zn", "V", "Zn", "Zn", "Zn", "V", "Zn", "Zn", "Zn"], "cartesian_positions_angstrom": [[-1.406, 3.651, -13.137], [-1.443, 0.93, -13.197], [-3.786, 2.286, -13.07], [0.934, 2.303, -13.07], [-0.016, 3.656, -10.819], [-2.304, 2.344, -10.948], [2.418, 2.243, -10.95], [0.035, 0.941, -10.787], [-1.467, 0.93, -9.823], [1.435, 0.931, -9.743], [-1.569, 0.905, -7.892], [1.569, 0.905, -7.837], [0.006, 3.633, -8.054], [1.556, 2.744, -7.291], [-1.546, 2.732, -7.294], [-0.008, -0.033, -7.268], [-1.558, 2.727, -5.38], [-0.003, -0.016, -5.372], [1.565, 2.734, -5.38], [-3.144, 3.631, -4.831], [-1.574, 0.908, -4.822], [0.001, 3.628, -4.801], [-3.145, 3.632, -2.846], [-1.573, 0.908, -2.846], [0.0, 3.632, -2.846], [-1.573, 2.724, -2.178], [0.0, 0.0, -2.178], [1.573, 2.724, -2.178], [-1.573, 2.724, -0.286], [0.0, 0.0, -0.286], [1.573, 2.724, -0.286], [-3.145, 3.632, 0.286], [-1.573, 0.908, 0.286], [0.0, 3.632, 0.286], [-3.145, 3.632, 2.252], [-1.573, 0.908, 2.252], [0.0, 3.632, 2.252], [-1.573, 2.724, 2.919], [0.0, 0.0, 2.919], [1.573, 2.724, 2.919], [-1.571, 2.724, 4.81], [0.001, 0.001, 4.813], [1.574, 2.724, 4.809], [-3.143, 3.633, 5.39], [-1.574, 0.908, 5.389], [0.001, 3.63, 5.39], [0.0, 3.626, 7.346], [-3.141, 3.637, 7.346], [-1.578, 0.912, 7.346], [-4.719, 2.725, 7.998], [-1.574, 2.725, 8.026], [1.572, 2.726, 8.031], [-4.718, 2.726, 9.866], [-1.57, 2.726, 9.917], [1.574, 2.725, 9.925], [-3.146, 3.629, 10.479], [-1.57, 0.91, 10.479], [-0.001, 3.636, 10.478], [-3.394, 3.46, 12.396], [-1.297, 0.781, 12.397], [-0.027, 3.935, 12.395], [0.001, -0.001, 14.478], [2.406, 1.415, 14.506], [2.289, 4.099, 14.504], [0.021, 2.657, 14.503], [1.572, 2.723, 16.699], [-3.136, 2.725, 16.66], [-0.789, 1.366, 16.659], [-0.787, 4.082, 16.66], [-1.564, 2.723, 18.824], [3.148, 2.724, 18.819], [0.786, 4.092, 18.829], [0.784, 1.359, 18.829], [-4.739, 2.727, 20.98], [-0.002, 2.727, 21.004], [-2.35, 4.087, 20.972], [-2.352, 1.367, 20.973]]}, "structure_relaxed_in_r2scan": {"lattice_angstrom": [[4.718, 2.724, 0.0], [-4.718, 2.724, 0.0], [3.01, -0.926, 36.236]], "species": ["V", "Zn", "Zn", "Zn", "Ga", "Zn", "Zn", "V", "N", "N", "Ga", "Ga", "Ga", "N", "N", "N", "Al", "Al", "Al", "N", "N", "N", "Ga", "Ga", "Ga", "N", "N", "N", "Al", "Al", "Al", "N", "N", "N", "Ga", "Ga", "Ga", "N", "N", "N", "Al", "Al", "Al", "N", "N", "N", "Ga", "Ga", "Ga", "N", "N", "N", "Al", "Al", "Al", "N", "N", "N", "Zn", "Zn", "Zn", "V", "Zn", "Zn", "Zn", "V", "Zn", "Zn", "Zn", "V", "Zn", "Zn", "Zn", "V", "Zn", "Zn", "Zn"], "cartesian_positions_angstrom": [[-1.398, 3.647, -13.08], [-1.432, 0.925, -13.166], [-3.774, 2.28, -13.062], [0.947, 2.298, -13.063], [-0.03, 3.648, -10.736], [-2.294, 2.34, -10.963], [2.431, 2.23, -10.966], [0.034, 0.937, -10.781], [-1.481, 0.922, -9.825], [1.454, 0.926, -9.758], [-1.569, 0.906, -7.892], [1.563, 0.907, -7.845], [0.005, 3.635, -8.082], [1.557, 2.743, -7.282], [-1.552, 2.733, -7.288], [-0.009, -0.028, -7.262], [-1.56, 2.729, -5.387], [-0.005, -0.015, -5.376], [1.562, 2.734, -5.384], [-3.145, 3.632, -4.82], [-1.575, 0.91, -4.813], [-0.0, 3.63, -4.794], [-3.145, 3.632, -2.846], [-1.573, 0.908, -2.846], [0.0, 3.632, -2.846], [-1.573, 2.724, -2.178], [0.0, 0.0, -2.178], [1.573, 2.724, -2.178], [-1.573, 2.724, -0.286], [0.0, 0.0, -0.286], [1.573, 2.724, -0.286], [-3.145, 3.632, 0.286], [-1.573, 0.908, 0.286], [0.0, 3.632, 0.286], [-3.145, 3.632, 2.252], [-1.573, 0.908, 2.252], [0.0, 3.632, 2.252], [-1.573, 2.724, 2.919], [0.0, 0.0, 2.919], [1.573, 2.724, 2.919], [-1.573, 2.724, 4.816], [-0.0, 0.001, 4.818], [1.572, 2.724, 4.814], [-3.145, 3.634, 5.384], [-1.575, 0.908, 5.384], [-0.0, 3.631, 5.384], [0.001, 3.626, 7.35], [-3.142, 3.638, 7.35], [-1.581, 0.91, 7.351], [-4.72, 2.725, 7.988], [-1.574, 2.725, 8.01], [1.571, 2.725, 8.024], [-4.72, 2.725, 9.871], [-1.575, 2.725, 9.914], [1.57, 2.725, 9.936], [-3.146, 3.627, 10.466], [-1.571, 0.914, 10.466], [-0.008, 3.635, 10.466], [-3.384, 3.409, 12.39], [-1.264, 0.82, 12.39], [-0.081, 3.945, 12.391], [-0.005, 0.001, 14.487], [2.414, 1.424, 14.473], [2.283, 4.109, 14.476], [0.015, 2.65, 14.477], [1.575, 2.729, 16.674], [-3.136, 2.73, 16.647], [-0.788, 1.369, 16.648], [-0.784, 4.081, 16.648], [-1.56, 2.726, 18.817], [3.153, 2.724, 18.806], [0.792, 4.091, 18.818], [0.79, 1.364, 18.818], [-4.733, 2.725, 20.969], [0.004, 2.724, 20.996], [-2.349, 4.088, 20.97], [-2.35, 1.363, 20.969]]}}], "notes_on_the_results": {"notes": ["in cell 1 the two interfaces together hold much more N than the semiconductor's formula gives, as the search could add and remove atoms; a real contact with less N to draw on could have another barrier", "the search could add or remove atoms at the chemical potentials given, as if from a reservoir, and the interface energy includes what that gained; had the two crystals been their only source, with pure elements left over or the alloy's proportions shifted, the same cells would give 1.24 J/m², or less if those elements reacted in turn"]}, "run_times": ["structure search with the learned potential PET-MAD, 2 runs (77 to 131 atoms): 365 to 671 s each on 16 vCPUs (AMD EPYC, Intel Xeon).", "r²SCAN relaxation of a contact's cell in our DFT code, 2 runs (77 to 131 atoms): 149 to 215 s each on 16 vCPUs (AMD EPYC, Intel Xeon).", "r²SCAN single point of a contact's cell in our DFT code, 2 runs (77 to 131 atoms): 46 to 275 s each on 16 vCPUs (AMD EPYC, Intel Xeon).", "r²SCAN single point of the bulk semiconductor in our DFT code (4 atoms): 4 s on 16 vCPUs (AMD EPYC).", "r²SCAN single points of the bulk references in our DFT code, 3 runs (1 to 4 atoms): 4 to 7 s each on 8 vCPUs (AMD EPYC, Intel Xeon).", "r²SCAN single points of the bulk references in our DFT code, 4 runs (1 to 4 atoms): 4 to 7 s each on 16 vCPUs (AMD EPYC, Intel Xeon)."]}